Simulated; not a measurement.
{"series": "Ions by the loss of Cl from MoOₙEtCl, in the gas", "what_changes": "the number of O ligands, n", "about": "These values are gathered from the members' own records, and the series may have further members that aren't given here. A pair of members is compared in the methods that have both. The methods disagree on it if two put it in opposite orders, each by more than any stated margin, and it's otherwise too close to tell if one is within that margin. Signs are counted likewise. A percentage is null where the mean size is within the margin. Agreement between methods doesn't show that they're right.", "quantities": [{"quantity": "the threshold at 0 K of dissociative attachment, with the electron on what is lost, in eV", "methods_and_checks": ["A threshold is the least energy that an electron has to bring for the parts at rest, with no barrier or resonance calculated, and a negative one means that the step gives out energy. Single points in PySCF, in a triple-zeta basis with diffuse functions (quadruple zeta for CCSD(T)), on ωB97X-D3(BJ) structures, with a shared spin–orbit shift and, unless the value is vertical, zero-point energy. A member may never have been made. Each ion has the lowest form that any start reached. Other isomers weren't searched for, and may lie lower. Thresholds of attachment aren't checked against measurements."], "members": [{"member": "e⁻ + MoEtCl → MoEt + Cl⁻", "note": "MoEtCl has 1 further Mo–H contact at a bonding distance (2.01 Å).", "ωB97M-V": 0.9, "PBE0-D3(BJ)": 0.86, "r²SCAN-D4": 0.83, "B2GP-PLYP-D3(BJ)": 0.94, "CCSD(T)": 0.9}, {"member": "e⁻ + Mo(O)EtCl → Mo(O)Et + Cl⁻", "note": "Mo(O)EtCl has 1 further Mo–C contact at a bonding distance (2.31 Å) and 1 further Mo–H contact at a bonding distance (1.81 Å). The methods disagree on the spin of Mo(O)EtCl: the triplet is lower in PBE0-D3(BJ) and r²SCAN-D4, by up to 0.09 eV. The relaxed Mo(O)EtCl is taken as the singlet in every method.", "ωB97M-V": 1.11, "PBE0-D3(BJ)": 1.0, "r²SCAN-D4": 0.99, "B2GP-PLYP-D3(BJ)": 1.27, "CCSD(T)": 1.19}, {"member": "e⁻ + MoO2EtCl → MoO2Et + Cl⁻", "note": "MoO2Et has 1 further Mo–H contact at a bonding distance (2.01 Å).", "ωB97M-V": 0.64, "PBE0-D3(BJ)": 0.75, "r²SCAN-D4": 0.84, "B2GP-PLYP-D3(BJ)": 0.95, "CCSD(T)": 0.8}], "agreement": {"margin": 0.05, "all methods": {"on_each_member's_sign": {"agree": 3, "disagree": 0}, "on_each_pair's_order": {"agree": 2, "disagree": 0, "too_close_to_tell": 1}}, "PBE0-D3(BJ) against ωB97M-V": {"on_each_member's_sign": {"agree": 3, "disagree": 0}, "on_each_pair's_order": {"agree": 3, "disagree": 0}, "mean_difference": -0.0133, "mean_absolute_difference_as_percent_of_the_mean_size": 9.8, "mean_absolute_difference_in_changes_between_members_as_percent_of_their_mean_size": 46.8}, "r²SCAN-D4 against ωB97M-V": {"on_each_member's_sign": {"agree": 3, "disagree": 0}, "on_each_pair's_order": {"agree": 2, "disagree": 0, "too_close_to_tell": 1}, "mean_difference": 0.00333, "mean_absolute_difference_as_percent_of_the_mean_size": 14.7, "mean_absolute_difference_in_changes_between_members_as_percent_of_their_mean_size": 68.1}, "B2GP-PLYP-D3(BJ) against ωB97M-V": {"on_each_member's_sign": {"agree": 3, "disagree": 0}, "on_each_pair's_order": {"agree": 2, "disagree": 0, "too_close_to_tell": 1}, "mean_difference": 0.17, "mean_absolute_difference_as_percent_of_the_mean_size": 19.2, "mean_absolute_difference_in_changes_between_members_as_percent_of_their_mean_size": 57.4}, "CCSD(T) against ωB97M-V": {"on_each_member's_sign": {"agree": 3, "disagree": 0}, "on_each_pair's_order": {"agree": 3, "disagree": 0}, "mean_difference": 0.08, "mean_absolute_difference_as_percent_of_the_mean_size": 9.1, "mean_absolute_difference_in_changes_between_members_as_percent_of_their_mean_size": 34.0}}}, {"quantity": "the threshold at 0 K of dissociative ionisation, in eV", "methods_and_checks": ["A threshold is the least energy that an electron has to bring for the parts at rest, with no barrier or resonance calculated, and a negative one means that the step gives out energy. Single points in PySCF, in a triple-zeta basis with diffuse functions (quadruple zeta for CCSD(T)), on ωB97X-D3(BJ) structures, with a shared spin–orbit shift and, unless the value is vertical, zero-point energy. A member may never have been made. Each ion has the lowest form that any start reached. Other isomers weren't searched for, and may lie lower. The check that follows covers only the members that are marked as within it. On 16 measured thresholds of dissociative ionisation (of halomethanes, three hydrides and three carbonyls), ωB97M-V is off by a mean of 0.25 eV (2.1%), which passes the limit of 3% that was set beforehand, as do its trends."], "members": [{"member": "e⁻ + MoEtCl → MoEt⁺ (rearranged) + Cl + 2 e⁻", "note": "MoEtCl has 1 further Mo–H contact at a bonding distance (2.01 Å). MoEt⁺ has 1 new Mo–C contact at a bonding distance (2.40 Å) and 1 new Mo–H contact at a bonding distance (1.95 Å). So this value isn't comparable with an intact ion's.", "ωB97M-V": 10.99, "PBE0-D3(BJ)": 11.03, "r²SCAN-D4": 11.17, "B2GP-PLYP-D3(BJ)": 11.04, "CCSD(T)": 11.08}, {"member": "e⁻ + Mo(O)EtCl → Mo(O)Et⁺ (rearranged) + Cl + 2 e⁻", "note": "Mo(O)EtCl has 1 further Mo–C contact at a bonding distance (2.31 Å) and 1 further Mo–H contact at a bonding distance (1.81 Å). Mo(O)Et⁺ has 1 new Mo–H contact at a bonding distance (1.86 Å). So this value isn't comparable with an intact ion's. The methods disagree on the spin of Mo(O)EtCl: the triplet is lower in PBE0-D3(BJ) and r²SCAN-D4, by up to 0.09 eV. The relaxed Mo(O)EtCl is taken as the singlet in every method. The methods disagree on the spin of Mo(O)Et⁺: the triplet is lower in PBE0-D3(BJ) and r²SCAN-D4, by up to 0.12 eV. The relaxed Mo(O)Et⁺ is taken as the singlet in every method.", "ωB97M-V": 11.73, "PBE0-D3(BJ)": 11.83, "r²SCAN-D4": 11.9, "B2GP-PLYP-D3(BJ)": 11.82, "CCSD(T)": 11.86}, {"member": "e⁻ + MoO2EtCl → MoO2Et⁺ + Cl + 2 e⁻", "ωB97M-V": 12.49, "PBE0-D3(BJ)": 12.51, "r²SCAN-D4": 12.58, "B2GP-PLYP-D3(BJ)": 12.45, "CCSD(T)": 12.47}], "agreement": {"margin": 0.05, "all methods": {"on_each_member's_sign": {"agree": 3, "disagree": 0}, "on_each_pair's_order": {"agree": 3, "disagree": 0}}, "PBE0-D3(BJ) against ωB97M-V": {"on_each_member's_sign": {"agree": 3, "disagree": 0}, "on_each_pair's_order": {"agree": 3, "disagree": 0}, "mean_difference": 0.0533, "mean_absolute_difference_as_percent_of_the_mean_size": 0.5, "mean_absolute_difference_in_changes_between_members_as_percent_of_their_mean_size": 5.3}, "r²SCAN-D4 against ωB97M-V": {"on_each_member's_sign": {"agree": 3, "disagree": 0}, "on_each_pair's_order": {"agree": 3, "disagree": 0}, "mean_difference": 0.147, "mean_absolute_difference_as_percent_of_the_mean_size": 1.2, "mean_absolute_difference_in_changes_between_members_as_percent_of_their_mean_size": 6.0}, "B2GP-PLYP-D3(BJ) against ωB97M-V": {"on_each_member's_sign": {"agree": 3, "disagree": 0}, "on_each_pair's_order": {"agree": 3, "disagree": 0}, "mean_difference": 0.0333, "mean_absolute_difference_as_percent_of_the_mean_size": 0.5, "mean_absolute_difference_in_changes_between_members_as_percent_of_their_mean_size": 8.7}, "CCSD(T) against ωB97M-V": {"on_each_member's_sign": {"agree": 3, "disagree": 0}, "on_each_pair's_order": {"agree": 3, "disagree": 0}, "mean_difference": 0.0667, "mean_absolute_difference_as_percent_of_the_mean_size": 0.7, "mean_absolute_difference_in_changes_between_members_as_percent_of_their_mean_size": 10.0}}}, {"quantity": "the threshold at 0 K of dissociative attachment, with the electron on what remains, in eV", "methods_and_checks": ["A threshold is the least energy that an electron has to bring for the parts at rest, with no barrier or resonance calculated, and a negative one means that the step gives out energy. Single points in PySCF, in a triple-zeta basis with diffuse functions (quadruple zeta for CCSD(T)), on ωB97X-D3(BJ) structures, with a shared spin–orbit shift and, unless the value is vertical, zero-point energy. A member may never have been made. Each ion has the lowest form that any start reached. Other isomers weren't searched for, and may lie lower. Thresholds of attachment aren't checked against measurements."], "members": [{"member": "e⁻ + MoEtCl → MoEt⁻ + Cl", "note": "MoEtCl has 1 further Mo–H contact at a bonding distance (2.01 Å). In the reference determinant of B2GP-PLYP-D3(BJ), MoEt⁻ is a mixture of spins (⟨S²⟩ is 6.59, against 6.00 for a pure quintet), which makes B2GP-PLYP-D3(BJ) less sure.", "ωB97M-V": 3.91, "PBE0-D3(BJ)": 4.05, "r²SCAN-D4": 4.07, "B2GP-PLYP-D3(BJ)": 4.01, "CCSD(T)": 3.8}, {"member": "e⁻ + Mo(O)EtCl → Mo(O)Et⁻ + Cl", "note": "Mo(O)EtCl has 1 further Mo–C contact at a bonding distance (2.31 Å) and 1 further Mo–H contact at a bonding distance (1.81 Å). The methods disagree on the spin of Mo(O)EtCl: the triplet is lower in PBE0-D3(BJ) and r²SCAN-D4, by up to 0.09 eV. The relaxed Mo(O)EtCl is taken as the singlet in every method. The methods disagree on the spin of Mo(O)Et⁻: the quintet is lower in PBE0-D3(BJ) and r²SCAN-D4, by up to 0.18 eV. The relaxed Mo(O)Et⁻ is taken as the triplet in every method. Its own record has more doubts.", "ωB97M-V": 3.67, "PBE0-D3(BJ)": 3.71, "r²SCAN-D4": 3.78, "B2GP-PLYP-D3(BJ)": 3.85, "CCSD(T)": 3.63}, {"member": "e⁻ + MoO2EtCl → MoO2Et⁻ (rearranged) + Cl", "note": "MoO2Et⁻ has 1 stretched or broken C–H bond (2.46 Å). So this value isn't comparable with an intact ion's.", "ωB97M-V": 1.49, "PBE0-D3(BJ)": 1.68, "r²SCAN-D4": 1.81, "B2GP-PLYP-D3(BJ)": 1.76, "CCSD(T)": 1.56}], "agreement": {"margin": 0.05, "all methods": {"on_each_member's_sign": {"agree": 3, "disagree": 0}, "on_each_pair's_order": {"agree": 3, "disagree": 0}}, "PBE0-D3(BJ) against ωB97M-V": {"on_each_member's_sign": {"agree": 3, "disagree": 0}, "on_each_pair's_order": {"agree": 3, "disagree": 0}, "mean_difference": 0.123, "mean_absolute_difference_as_percent_of_the_mean_size": 4.1, "mean_absolute_difference_in_changes_between_members_as_percent_of_their_mean_size": 6.2}, "r²SCAN-D4 against ωB97M-V": {"on_each_member's_sign": {"agree": 3, "disagree": 0}, "on_each_pair's_order": {"agree": 3, "disagree": 0}, "mean_difference": 0.197, "mean_absolute_difference_as_percent_of_the_mean_size": 6.5, "mean_absolute_difference_in_changes_between_members_as_percent_of_their_mean_size": 8.7}, "B2GP-PLYP-D3(BJ) against ωB97M-V": {"on_each_member's_sign": {"agree": 3, "disagree": 0}, "on_each_pair's_order": {"agree": 3, "disagree": 0}, "mean_difference": 0.183, "mean_absolute_difference_as_percent_of_the_mean_size": 6.1, "mean_absolute_difference_in_changes_between_members_as_percent_of_their_mean_size": 7.0}, "CCSD(T) against ωB97M-V": {"on_each_member's_sign": {"agree": 3, "disagree": 0}, "on_each_pair's_order": {"agree": 3, "disagree": 0}, "mean_difference": -0.0267, "mean_absolute_difference_as_percent_of_the_mean_size": 2.4, "mean_absolute_difference_in_changes_between_members_as_percent_of_their_mean_size": 7.4}}}]}